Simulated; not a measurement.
{"formula": "YRh2Ge2", "space_group": "I4/mmm", "property": "relaxed structure and formation energy", "method": {"name": "r²SCAN", "program": "dft", "known_error": "On alloys and other crystals with few anions or none in our tests, it missed measured formation enthalpies by 0.05 eV per atom and volumes by 1.5% on average."}, "notes": ["A learned potential took the relaxation's first steps, and DFT finished it. No distortion of lower symmetry was looked for, except any that an order of spins or orbitals brings, so the crystal may be unstable against one.", "The hull is built from a list of measured and predicted phases of these elements, in the same method. Most of those were relaxed by a learned potential and then loosely by DFT, which in a few left the potential's cell as it was.", "In our tests the cohesive energies of 22 transition metals missed by 0.4 eV per atom on average, and a compound carries its elements' errors in proportion.", "The states at the Fermi level are averaged over about 0.1 eV.", "The formation energy is relative to hcp Y (ferromagnetic in r²SCAN, unlike the real metal; the moments lower it by about 40 meV per atom), fcc Rh and diamond Ge.", "Our list of phases has no other structure of this formula, so none was compared."], "structure": {"cell": {"a": 4.109, "c": 10.304}, "sites": [["Y", "2a", 0, 0, 0], ["Rh", "4d", 0, 0.5, 0.25], ["Ge", "4e", 0, 0, 0.3779]], "relaxed_in": "r²SCAN", "before_relaxation": {"source": "a measured one from the Crystallography Open Database", "space_group": "I4/mmm", "cell": {"a": 4.103, "c": 10.207}, "sites": [["Y", "2a", 0, 0, 0], ["Rh", "4d", 0, 0.5, 0.25], ["Ge", "4e", 0, 0, 0.378]]}}, "values": {"formation_energy_eV_per_atom": -0.956, "energy_above_hull_meV_per_atom": 0, "cohesive_energy_eV_per_atom": 5.51, "band_gap_eV": 0.0, "states_at_fermi_level_per_eV_per_atom": 0.48, "unenhanced_sommerfeld_coefficient_mJ_per_K2_per_mol_of_atoms": 1.13, "density_g_per_cm3": 8.4, "volume_Å3_per_atom": 17.4, "magnetic_order": "none", "dimensions_of_bonding": 3, "is_polar": false, "nearest_neighbours_Å": {"Rh–Ge": 2.44, "Y–Ge": 3.17}, "neighbours": {"Y": "8 Ge at 3.17 Å and 8 Rh at 3.29 Å", "Rh": "4 Ge at 2.44 Å, 4 Rh at 2.91 Å and 4 Y at 3.29 Å", "Ge": "4 Rh at 2.44 Å, 1 Ge at 2.52 Å and 4 Y at 3.17 Å"}, "lowest_mixture_of_other_formulas": [{"formula": "Y4Rh7Ge6", "space_group": "Im-3m", "share_of_atoms": 0.68, "formation_energy_eV_per_atom": -1.001, "structure_is_by_analogy": true}, {"formula": "Y2Rh3Ge5", "space_group": "C2/c", "share_of_atoms": 0.2, "formation_energy_eV_per_atom": -0.836, "structure_is_from": "the Materials Project"}, {"formula": "RhGe", "space_group": "Pnma", "share_of_atoms": 0.12, "formation_energy_eV_per_atom": -0.558, "structure_is_from": "the Materials Project"}], "energy_above_that_mixture_meV_per_atom": -41}, "measured": ["Measured at an unlisted temperature: a = 4.103 Å and c = 10.207 Å (Francois et al., Journal of the Less-Common Metals 113, 231, 1985; COD 1538025). The relaxed volume is 1.2% larger. In the measured cell, the relaxed fractional coordinates put every atom within 0.01 Å of its measured place.", "Measured: volume 17.18 Å³/atom (diffraction)."], "notes_on_the_results": {"notes": ["The relaxed crystal is itself among the listed phases, one from the Materials Project, and the Materials Project or the COD lists a sample in its space group.", "No lower state came from starting with parallel spins."]}, "run_times": {"relaxation_and_ground_state": ["r²SCAN single point, 5 runs (5 atoms): from 6 s (400 k-points, spin-polarised, light settings) to 17 s (128 k-points, spin-polarised) on 4 vCPUs (Intel Xeon), summing to 61 s.", "r²SCAN relaxation (5 atoms, 512 k-points, 4 steps): 30 s on 4 vCPUs (Intel Xeon Platinum 8488C).", "r²SCAN single point with band energies (5 atoms, 512 k-points, bands at 210 k-points): 12 s on 4 vCPUs (Intel Xeon 6975P-C).", "Together these used 6.9 vCPU-minutes."]}}